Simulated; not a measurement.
{"formula": "SrAgInF6", "space_group": "P4_2nm", "property": "elastic stiffness", "method": {"name": "r²SCAN, from the stresses under small strains with the atoms relaxed, at 0 K", "program": "dft", "known_error": "In our tests of r²SCAN on semiconductors and insulators without moments, the bulk modulus was typically 6% from the measured one (167 crystals), and the shear modulus 4%, mostly too high (57)."}, "notes": ["The remaining notes are on the crystal's structure and ground state.", "r²SCAN puts Cu's and Ag's filled d levels too high, so such a compound's gap is typically 1 to 2 eV too narrow, and can close."], "caution": "Some of these results are doubtful; see the notes after them.", "values": {"bulk_modulus_GPa": null, "shear_modulus_GPa": null, "young_modulus_GPa": null, "poisson_ratio": null, "elastically_stable": null, "elastic_constants_GPa": null, "density_g_per_cm3": 4.6}, "structure": {"cell": {"a": 5.316, "c": 10.843}, "sites": [["Ag", "2a", 0, 0, 0], ["Sr", "2a", 0, 0, 0.3296], ["In", "2a", 0, 0, 0.6644], ["F", "4c", 0.1816, 0.1816, 0.518], ["F", "4c", 0.1846, 0.1846, 0.8078], ["F", "4c", 0.2235, 0.2235, 0.1696]], "relaxed_in": "r²SCAN", "starting_structure": "a calculated one from the Alexandria database"}, "ground_state": {"method": "r²SCAN", "program": "dft", "energy_above_hull_meV_per_atom": 66, "magnetic_order": "none"}, "notes_on_the_results": {"notes": ["A strain of about 1% moves atoms by up to 0.22 Å, too far for the stresses to be taken as linear in it, so there are no reliable elastic constants. The crystal is very soft along that motion, or unstable. Atoms of the site F2, counting that element's sites in the structure's order, move furthest, one of them roughly along [110], under the strain ε₂ = −1%, ε₅ = +1.5% (x along a and y in the plane of a and b).", "A linear fit to the stresses all the same gives, in GPa, C₁₁ = 33.5, C₁₂ = 30.7, C₁₃ = 46.7, C₃₃ = 108, C₄₄ = 7.4, C₆₆ = 46.1 (atoms relaxed under strains of about 1%, x along a and y in the plane of a and b). Hill's mean of those gives a bulk modulus of 37.3 GPa and a shear modulus of 10.0 GPa. These numbers may be far off, and don't count as results."]}, "run_times": {"this_property": ["r²SCAN relaxation in a fixed cell for the elastic constants, 4 runs (18 atoms, 64 k-points): from 29 s (7 steps) to 46 s (6 steps) on 16 vCPUs, summing to 2.4 min."]}}